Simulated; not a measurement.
{"title": "On NiF₂(110), one Ni atom takes 2 I in exchange for the surface's halide", "sort": "ligand exchange", "process": "A model of a step in thermal atomic layer etching. Materials and reagents are varied systematically, so this pair needn't be a known or workable etch.", "surface": "NiF₂(110). The reacting atom is one of the top Ni atoms, chosen for its low coordination. It starts with 5 F as neighbours, of which no F is terminal.", "notation": "Each energy is that of its equation's right side less the left, so it's negative where energy is released. What isn't in square brackets is a gas.", "series": [{"series": "On fluorides and fluorinated surfaces, a metal atom takes 2 I in exchange for the surface's halide", "what_changes": "the surface", "here": "NiF₂(110)"}, {"series": "On the (110) face of a rutile difluoride, a metal atom takes 2 I in exchange for the surface's halide", "what_changes": "the compound", "here": "NiF₂"}, {"series": "On NiF₂(110), one Ni atom takes 2 of an anionic ligand in exchange for the surface's halide", "what_changes": "the ligand", "here": "I"}, {"series": "On NiF₂(110), one Ni atom takes one I after another", "what_changes": "their number", "here": 2}, {"series": "On fluorides and fluorinated surfaces, a metal atom takes as many I as its valence", "what_changes": "the surface", "here": "NiF₂(110)"}], "method": {"slab": "The slab was cut from the crystal, at r²SCAN+rVV10's lattice, as a stoichiometric and nonpolar one whose ending the learned potential PET-MAD chose. Both its sides were relaxed in r²SCAN+rVV10 before its lowest atoms were held. Its ions start in high spin, in an antiferromagnetic order. The searches for lower electronic states keep that order, and no Hubbard U is used. For this record DFT relaxed all but the 30 held atoms of the slab's 108 (Ni₃₆F₇₂), in a periodic cell of 11.26 by 11.26 Å at 109° (1.20 nm²) that is 30 Å high.", "dft": "Plane-wave PAW DFT in our DFT code, with a cutoff of 570 eV (around which the plane waves fade out), the Γ point alone, Gaussian smearing of 0.02 eV and a dipole correction. Each gas is one molecule in a box, at the same cutoff. Structures were converged on r²SCAN+rVV10's own forces, to 0.03 eV/Å unless a doubt says otherwise, by our optimiser, in which a learned potential only chooses the next point. Each energy is then a single point with a search for lower electronic states, magnetic ones included. The values in HSE06-D3(BJ), rev-vdW-DF2, RPBE and ωB97M-V are such single points on r²SCAN+rVV10's structures, and not those methods' own minima or saddles. RPBE has no dispersion term, so can put a state that dispersion binds, as it does a large adsorbed molecule, far too high.", "search": "Each changed surface was searched with the potential PET-MAD-S 1.6, learned from r²SCAN without spin, with D3(BJ) added, in 144 to 528 relaxations from random starts, short hot dynamics, ligands placed anew and hops of anions. That potential was shown Mg in place of Ni, and Zn for the reacting atom. The lowest forms were then annealed and ranked again by a second learned potential, for further starts. Only forms in which every ligand is whole and bonded to the reacting atom, and no other metal atom has moved by over 1.6 Å, were counted. Those counts include a deeper search, from new starts and with more moves of anions, for the surface with 2 I on its Ni atom and 2 F fewer and the surface without its Ni atom and 2 F. For the surface with 2 I on its Ni atom and 2 F fewer, DFT also relaxed a form that was found from another start. The vacancy was also searched without the limit on moves. More starts were then made from these states' forms and their relatives' (with other ligands, or more or fewer, on this slab or a like one), and most were first relaxed and ranked with a second learned potential. Such a start led DFT to the given form of [the surface without its Ni atom and 2 F]. This record's counts and times leave out that ranking, and the starts that weren't kept. Molecules' shapes and spins were searched with the learned potential OrbMol-v2. DFT relaxed the lowest one or few of each, and its own lowest is given. A lower form may exist.", "crystal": "The bulk crystal is NiF₂ in the space group P4_2/mnm, relaxed in r²SCAN+rVV10, with a 5×5×7 mesh of k-points. It starts as an antiferromagnet, and its largest moment in μB ends at 1.8 in HSE06-D3(BJ), 1.6 in RPBE, 1.6 in rev-vdW-DF2, 1.7 in r²SCAN+rVV10 and 1.8 in ωB97M-V."}, "known_errors": ["This sort missed our check against the temperatures at which chlorosilanes and TiCl₄ begin to etch fluoride powders, which tests only an order. Over 17 cases, the energy of an atom's whole removal from one flat face in r²SCAN+rVV10 put 28 of 38 like pairs (74%) in the measured order, where the mark was 75% and chance gives 50%. Those cases rest on seven slabs, and no other ligand or sort of surface was tested.", "A search with twice the effort and another seed led DFT to a form of one of the changed surfaces over 0.1 eV lower in 11 of 46 repeated cases (by up to 1.33 eV). Those repeats were made without any deeper search. On halides, slabs with 1.5 to 2.1 times the atoms changed 12 cases' energies by 0.076 eV on average (2.1% of their mean size), and by at most 0.22. VASP, on the same structures and where it found the same total moments, changed 26 cases' energies by 0.035 eV on average (1.3% of their mean size), and by at most 0.18. A finer k-mesh changed 24 cases' energies by 0.007 eV on average (0.2% of their mean size), and by at most 0.08.", "With two or more ligands on the atom, one search alone can miss a far lower form. ", "Molecules and crystals passed our check of the changes between like cases, against measured or tabulated enthalpies, which include the vibrations that these energies lack. r²SCAN+rVV10's mean errors, with their shares of the enthalpies' mean size, were 0.17 eV (5%) for 19 sublimations of halides, 0.10 eV (9%) for 13 gaseous dimers and adducts, 0.31 eV (33%) for 9 gas reactions that each exchange two to four F for Cl (half of it from InF₃ alone) and 0.33 eV (35%) for 4 reactions that form gaseous acetylacetonates. In the first two groups its values mostly lie above the enthalpies. On r²SCAN+rVV10's structures the four shares were 4, 8, 50 and 52% in HSE06-D3(BJ); 11, 10, 39 and 46% in rev-vdW-DF2; 43, 42, 41 and 53% in RPBE; 4, 5, 35 and 24% in ωB97M-V.", "Energies are electronic ones, extrapolated to no smearing, with no zero-point, thermal or entropy terms and no spin–orbit coupling. They hold for this slab and coverage, and the slab's size wasn't varied for this case.", "These are differences between minima. No barrier was calculated, nor any decomposition of the ligands, and each gas is the one written molecule, though some would condense or form larger ones."], "values": [{"quantity": "energy to take up the last ligand from its acid", "definition": "[the surface with 1 I on its Ni atom and 1 F fewer] + HI → [the surface with 2 I on its Ni atom and 2 F fewer] + HF", "eV": {"r²SCAN+rVV10": -0.01, "HSE06-D3(BJ)": -0.1, "rev-vdW-DF2": -0.32, "RPBE": 0.19, "ωB97M-V": 0.09}, "agreement": "The 4 methods with dispersion disagree on the sign, and span 0.41 eV."}, {"quantity": "energy for the atom to leave with its ligands", "definition": "[the surface with 2 I on its Ni atom and 2 F fewer] → [the surface without its Ni atom and 2 F] + NiI₂", "eV": {"r²SCAN+rVV10": 4.29, "HSE06-D3(BJ)": 3.96, "rev-vdW-DF2": 3.24, "RPBE": 1.08, "ωB97M-V": 4.35}, "agreement": "The 4 methods with dispersion agree on the sign, and span 1.11 eV, or 26% of r²SCAN+rVV10's value. RPBE, without dispersion, has the same sign as r²SCAN+rVV10."}, {"quantity": "energy for the atom to leave as its plain halide", "definition": "[the starting surface] → [the surface without its Ni atom and 2 F] + NiF₂", "eV": {"r²SCAN+rVV10": 5.49, "HSE06-D3(BJ)": 5.05, "rev-vdW-DF2": 3.97, "RPBE": 2.62, "ωB97M-V": 5.47}, "agreement": "The 4 methods with dispersion agree on the sign, and span 1.52 eV, or 28% of r²SCAN+rVV10's value. RPBE, without dispersion, has the same sign as r²SCAN+rVV10."}, {"quantity": "energy of the whole removal from this site", "definition": "[the starting surface] + 2 HI → [the surface without its Ni atom and 2 F] + NiI₂ + 2 HF", "eV": {"r²SCAN+rVV10": 3.86, "HSE06-D3(BJ)": 3.37, "rev-vdW-DF2": 2.3, "RPBE": 0.97, "ωB97M-V": 4.03}, "agreement": "The 4 methods with dispersion agree on the sign, and span 1.73 eV, or 45% of r²SCAN+rVV10's value. RPBE, without dispersion, has the same sign as r²SCAN+rVV10."}, {"quantity": "energy of the vacancy's healing", "definition": "[the surface without its Ni atom and 2 F] → [the surface without its Ni atom and 2 F, with its other metal atoms free to change sites]", "eV": {"HSE06-D3(BJ)": -0.96, "rev-vdW-DF2": -0.67, "RPBE": -0.61, "ωB97M-V": -1.03}}, {"quantity": "energy of the whole removal from the bulk crystal", "definition": "[one Ni atom's share of the bulk crystal] + 2 HI → NiI₂ + 2 HF", "eV": {"r²SCAN+rVV10": 1.89, "HSE06-D3(BJ)": 1.55, "rev-vdW-DF2": 0.78, "RPBE": -0.12, "ωB97M-V": 2.04}, "agreement": "The 4 methods with dispersion agree on the sign, and span 1.26 eV, or 67% of r²SCAN+rVV10's value. RPBE, without dispersion, has the opposite sign to r²SCAN+rVV10."}, {"quantity": "energy to take up the last ligand from another reagent", "definition": "[the surface with 1 I on its Ni atom and 1 F fewer] + SiI₄ → [the surface with 2 I on its Ni atom and 2 F fewer] + SiFI₃", "eV": {"r²SCAN+rVV10": -0.58, "HSE06-D3(BJ)": -0.47, "rev-vdW-DF2": -0.82, "RPBE": -0.29, "ωB97M-V": -0.48}, "agreement": "The 4 methods with dispersion agree on the sign, and span 0.35 eV, or 60% of r²SCAN+rVV10's value. RPBE, without dispersion, has the same sign as r²SCAN+rVV10."}, {"quantity": "energy of the whole removal from this site by that reagent", "definition": "[the starting surface] + 2 SiI₄ → [the surface without its Ni atom and 2 F] + NiI₂ + 2 SiFI₃", "eV": {"r²SCAN+rVV10": 2.72, "HSE06-D3(BJ)": 2.62, "rev-vdW-DF2": 1.3, "RPBE": 0.0, "ωB97M-V": 2.88}, "agreement": "The 4 methods with dispersion agree on the sign, and span 1.58 eV, or 58% of r²SCAN+rVV10's value."}], "notes": ["The energies of leaving and removal are to the vacancy at the atom's own site. Adding the energy of healing gives them once its neighbours have moved.", "HSE06-D3(BJ)'s values are less sure, since the program warned of the surface without its Ni atom and 2 F (dispersion reference change)."], "states": {"about": "All of these are r²SCAN+rVV10's, unless a key names another method. An atom's number is its place in the cell, and a bonded neighbour is any atom within about 1.3 times the sum of the covalent radii. Atoms' moments are Hirshfeld's. A slab's gap and edges are those of the whole thin slab at its k-points, surface states and underside included, so they aren't the material's own. Where a molecule has no bound empty level, its LUMO is a state of its box. The dipole is the whole cell's, and is positive where its positive end is on top. Numbers differ from state to state. Positions are those of the reacting atom, its ligands and their bonded neighbours, or of the atoms around a vacancy, with the vacuum along +z.", "each": [{"state": "the starting surface", "formula": "Ni₃₆F₇₂", "bonded_neighbours_Å": {"Ni36": "F79 1.94, F92 1.97, F89 1.97, F96 1.97, F82 1.97"}, "bonds_that_tie_it_to_the_surface_Å": {"Ni36": [1.94, 1.97, 1.97, 1.97, 1.97]}, "bader_charges_e": {"Ni36": 1.47}, "moments_muB": {"cell": 0.0, "Ni36": 1.75, "sizes on the other Ni": "1.72 to 1.75"}, "gap_eV": {"r²SCAN+rVV10": 1.68, "HSE06-D3(BJ)": 4.32}, "band_edges_from_the_vacuum_eV": {"r²SCAN+rVV10": {"highest_filled": -7.09, "lowest_empty": -5.41}, "HSE06-D3(BJ)": {"highest_filled": -8.61, "lowest_empty": -4.3}}, "dipole_e_Å": 0.01, "positions_Å": "Ni36 -0.57 4.46 13.76; F79 -0.59 4.43 11.82; F82 -2.53 4.34 13.92; F89 1.39 4.58 13.86; F92 -1.09 6.36 13.86; F96 -0.04 2.57 13.92"}, {"state": "the surface with 1 I on its Ni atom and 1 F fewer", "formula": "Ni₃₆IF₇₁", "other_starts_relaxed_by_dft_lie_higher_by_eV": [0.0, 0.0, 0.0, 0.47], "bonded_neighbours_Å": {"Ni36": "F79 1.99, F92 2.02, F89 2.02, F96 2.02, F82 2.02, I108 2.96"}, "bonds_that_tie_it_to_the_surface_Å": {"Ni36": [1.99, 2.02, 2.02, 2.02, 2.02]}, "ligands'_bonds_to_metal_atoms_Å": ["I: I108–Ni25 2.70, I108–Ni27 2.70, I108–Ni36 2.96"], "rise_from_its_starting_place_Å": 0.03, "bader_charges_e": {"Ni36": 1.39, "I108": -0.39}, "moments_muB": {"cell": 0.0, "Ni36": 1.72, "sizes on the other Ni": "1.69 to 1.75"}, "gap_eV": {"r²SCAN+rVV10": 1.64, "HSE06-D3(BJ)": 3.64}, "dipole_e_Å": 0.13}, {"state": "the surface with 2 I on its Ni atom and 2 F fewer", "formula": "Ni₃₆I₂F₇₀", "other_starts_relaxed_by_dft_lie_higher_by_eV": [0.89, 0.94, 0.94, 1.67], "bonded_neighbours_Å": {"Ni36": "F92 1.99, F89 2.03, F79 2.05, F82 2.08, I107 2.60, I108 2.93"}, "bonds_that_tie_it_to_the_surface_Å": {"Ni36": [1.99, 2.03, 2.05, 2.08]}, "ligands'_bonds_to_metal_atoms_Å": ["I: I107–Ni19 2.69, I107–Ni35 2.55, I107–Ni36 2.60", "I: I108–Ni25 2.68, I108–Ni27 2.65, I108–Ni36 2.93"], "rise_from_its_starting_place_Å": 0.13, "bader_charges_e": {"Ni36": 1.24, "I107": -0.28, "I108": -0.37, "sum over the ligands": -0.65}, "moments_muB": {"cell": 0.0, "Ni36": 1.66, "sizes on the other Ni": "1.68 to 1.75"}, "gap_eV": {"r²SCAN+rVV10": 1.56, "HSE06-D3(BJ)": 3.51}, "band_edges_from_the_vacuum_eV": {"r²SCAN+rVV10": {"highest_filled": -6.7, "lowest_empty": -5.14}, "HSE06-D3(BJ)": {"highest_filled": -7.57, "lowest_empty": -4.06}}, "dipole_e_Å": 0.28, "positions_Å": "Ni19 -1.25 0.91 13.92; Ni25 2.70 6.29 13.84; Ni27 0.08 8.17 13.83; Ni35 2.08 2.82 13.75; Ni36 -0.37 4.85 13.89; F79 -0.62 4.37 11.91; F82 -2.41 4.53 14.09; F89 1.59 4.70 13.37; F92 -1.10 6.62 13.36; I107 0.11 2.75 15.35; I108 0.92 6.64 15.82"}, {"state": "HI", "formula": "HI", "bonded_neighbours_Å": {"H1": "I2 1.61"}, "bader_charges_e": {"H1": -0.06, "I2": 0.06}}, {"state": "HF", "formula": "HF", "bonded_neighbours_Å": {"H1": "F2 0.92"}, "bader_charges_e": {"H1": 0.72, "F2": -0.72}}, {"state": "the surface without its Ni atom and 2 F", "formula": "Ni₃₅F₇₀", "other_starts_relaxed_by_dft_lie_higher_by_eV": [0.14, 0.14, 0.57], "bonded_neighbours_Å": {"F78": "Ni16 1.91, Ni18 1.91", "F91": "Ni27 1.89, Ni30 1.90", "F88": "Ni25 1.89, Ni35 1.90", "F81": "Ni21 1.89, Ni30 1.90", "F95": "Ni19 1.89, Ni35 1.90", "Ni27": "F91 1.89, F98 1.91, F92 1.96, F89 2.01, F90 2.06", "Ni25": "F88 1.89, F97 1.91, F86 1.96, F89 2.01, F87 2.06", "Ni21": "F81 1.89, F96 1.91, F83 1.96, F80 2.01, F82 2.06"}, "moments_muB": {"cell": -2.0, "sizes on the other Ni": "1.72 to 1.76"}, "gap_eV": {"r²SCAN+rVV10": 1.38, "HSE06-D3(BJ)": 4.0}, "dipole_e_Å": 0.45, "positions_Å": "Ni21 -3.81 2.78 13.78; Ni25 2.66 6.13 13.78; Ni27 -0.04 8.06 13.78; F78 -0.59 4.43 11.79; F81 -2.70 4.29 13.97; F88 1.55 4.61 13.94; F91 -1.11 6.51 13.94; F95 -0.04 2.39 13.97"}, {"state": "NiI₂", "formula": "NiI₂", "other_starts_relaxed_by_dft_lie_higher_by_eV": [0.69], "bonded_neighbours_Å": {"Ni1": "I2 2.36, I3 2.36"}, "bader_charges_e": {"Ni1": 0.65, "I2": -0.33, "I3": -0.33}, "moments_muB": {"molecule": 2.0, "Ni1": 1.46, "I2": 0.27, "I3": 0.27}, "homo_lumo_gap_eV": {"r²SCAN+rVV10": 1.61, "HSE06-D3(BJ)": 2.78}, "positions_Å": "Ni1 8.00 8.00 8.00; I2 8.12 9.96 9.31; I3 7.89 6.04 6.69"}, {"state": "NiF₂", "formula": "NiF₂", "bonded_neighbours_Å": {"Ni1": "F3 1.70, F2 1.70"}, "bader_charges_e": {"Ni1": 1.26, "F3": -0.63}, "moments_muB": {"molecule": 2.0, "Ni1": 1.64, "F2": 0.18, "F3": 0.18}}, {"state": "the surface without its Ni atom and 2 F, with its other metal atoms free to change sites", "formula": "Ni₃₅F₇₀", "other_starts_relaxed_by_dft_lie_higher_by_eV": [0.0], "bonded_neighbours_Å": {"Ni27": "F91 1.92, F78 1.94, F81 1.98, F99 1.99, F97 2.00", "F78": "Ni27 1.94, Ni16 2.00, Ni18 2.00", "F91": "Ni27 1.92, Ni30 1.92", "F81": "Ni30 1.97, Ni27 1.98, Ni21 2.00", "Ni35": "F74 1.94, F85 1.96, F99 1.96, F93 1.99, F97 1.99", "Ni19": "F95 1.92, F98 1.96, F80 2.02, F94 2.04, F64 2.05, F99 2.05", "Ni25": "F89 1.89, F88 1.92, F86 1.97, F87 2.02, F97 2.03", "F88": "Ni25 1.92, Ni23 1.96"}, "moments_muB": {"cell": -2.0, "sizes on the other Ni": "1.72 to 1.77"}, "gap_eV": {"r²SCAN+rVV10": 1.51, "HSE06-D3(BJ)": 4.19}, "dipole_e_Å": 0.5}, {"state": "SiI₄", "formula": "SiI₄", "bonded_neighbours_Å": {"Si1": "I5 2.44, I3 2.44, I2 2.44, I4 2.44"}, "bader_charges_e": {"Si1": 2.04, "I5": -0.51}}, {"state": "SiFI₃", "formula": "SiI₃F", "bonded_neighbours_Å": {"Si1": "F2 1.58, I5 2.42, I3 2.42, I4 2.42"}, "bader_charges_e": {"Si1": 2.5, "F2": -0.87, "I5": -0.54}}]}, "run_times": ["r²SCAN+rVV10 relaxation in our DFT code, with the learned potential PET-MAD choosing the steps, 17 runs (105 to 108 atoms): 235 to 974 s each on 16 vCPUs (AMD EPYC, AMD EPYC 9755, Intel Xeon).", "r²SCAN+rVV10 single point in our DFT code, with a search for lower electronic states, 17 runs (105 to 108 atoms): 123 to 336 s each on 16 vCPUs (AMD EPYC, AMD EPYC 9755, Intel Xeon, Intel Xeon 6975P-C).", "search for low forms with the learned potential PET-MAD and D3(BJ), 8 runs (105 to 108 atoms): 972 to 3,221 s each on 16 vCPUs (AMD EPYC, Intel Xeon).", "rev-vdW-DF2 single point in our DFT code, with a search for lower electronic states, 5 runs (105 to 108 atoms): 88 to 208 s each on 16 vCPUs (AMD EPYC, AMD EPYC 9755, Intel Xeon).", "RPBE single point in our DFT code, with a search for lower electronic states, 5 runs (105 to 108 atoms): 66 to 212 s each on 16 vCPUs (AMD EPYC 9755, AMD EPYC 9R45, Intel Xeon, Intel Xeon 6975P-C).", "HSE06-D3(BJ) single point in our DFT code, with a search for lower electronic states, 2 runs (105 to 108 atoms): 355 to 1,352 s each on 16 vCPUs (AMD EPYC, Intel Xeon).", "ωB97M-V single point in our DFT code, with a search for lower electronic states, 2 runs (105 to 108 atoms): 1,122 to 6,798 s each on 16 vCPUs (AMD EPYC, Intel Xeon).", "anneals by molecular dynamics, and relaxations with a learned potential, and not DFT, 4 runs (105 to 108 atoms): 97 to 120 s each on one shared H100.", "HSE06-D3(BJ) single point in our DFT code, with a search for lower electronic states, 3 runs (105 to 108 atoms): 22 to 28 s each on one H100.", "ωB97M-V single point in our DFT code, with a search for lower electronic states, 3 runs (105 to 108 atoms): 47 to 57 s each on one H100.", "search for a molecule's low forms with the learned potential OrbMol-v2, 6 runs (2 to 5 atoms): 9 to 18 s each on 8 vCPUs (AMD EPYC).", "r²SCAN+rVV10 relaxation of a molecule in our DFT code, with the learned potential OrbMol-v2 choosing the steps, 7 runs (2 to 5 atoms): 12 to 181 s each on 16 vCPUs (AMD EPYC, Intel Xeon).", "r²SCAN+rVV10 single point of a molecule in our DFT code, with a search for lower electronic states, 6 runs (2 to 5 atoms): 32 to 731 s each on 8 vCPUs (AMD EPYC, Intel Xeon).", "rev-vdW-DF2 single point of a molecule in our DFT code, with a search for lower electronic states, 5 runs (2 to 5 atoms): 18 to 30 s each on 8 vCPUs (AMD EPYC).", "RPBE single point of a molecule in our DFT code, with a search for lower electronic states, 5 runs (2 to 5 atoms): 9 to 20 s each on 8 vCPUs (AMD EPYC).", "HSE06-D3(BJ) single point of a molecule in our DFT code, with a search for lower electronic states, 2 runs (2 atoms): 19 to 23 s each on 8 vCPUs (AMD EPYC).", "ωB97M-V single point of a molecule in our DFT code, with a search for lower electronic states, 2 runs (2 atoms): 66 to 90 s each on 8 vCPUs (AMD EPYC).", "r²SCAN+rVV10 single point of a molecule in our DFT code, with a search for lower electronic states (3 atoms): 67 s on 16 vCPUs (AMD EPYC).", "rev-vdW-DF2 single point of a molecule in our DFT code, with a search for lower electronic states (3 atoms): 57 s on 16 vCPUs (Intel Xeon).", "RPBE single point of a molecule in our DFT code, with a search for lower electronic states (3 atoms): 50 s on 16 vCPUs (Intel Xeon).", "HSE06-D3(BJ) single point of a molecule in our DFT code, with a search for lower electronic states (3 atoms): 323 s on 16 vCPUs (AMD EPYC 9755).", "ωB97M-V single point of a molecule in our DFT code, with a search for lower electronic states (3 atoms): 145 s on 16 vCPUs (AMD EPYC).", "HSE06-D3(BJ) single point of a molecule in our DFT code, with a search for lower electronic states, 3 runs (3 to 5 atoms): 11 to 17 s each on one H200.", "ωB97M-V single point of a molecule in our DFT code, with a search for lower electronic states, 3 runs (3 to 5 atoms): 18 to 20 s each on one H200.", "r²SCAN+rVV10 single point of the bulk crystal in our DFT code, with a search for lower electronic states (6 atoms): 13 s on 16 vCPUs (Intel Xeon).", "rev-vdW-DF2 single point of the bulk crystal in our DFT code, with a search for lower electronic states (6 atoms): 5 s on 16 vCPUs (AMD EPYC).", "RPBE single point of the bulk crystal in our DFT code, with a search for lower electronic states (6 atoms): 11 s on 16 vCPUs (AMD EPYC).", "HSE06-D3(BJ) single point of the bulk crystal in our DFT code, with a search for lower electronic states (6 atoms): 12 s on one H100.", "ωB97M-V single point of the bulk crystal in our DFT code, with a search for lower electronic states (6 atoms): 13 s on one H100."]}